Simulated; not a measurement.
{"formula": "Ba5Sb8S17", "space_group": "C2/c", "property": "relaxed structure and formation energy", "method": {"name": "r²SCAN+rVV10", "program": "dft"}, "notes": ["A learned potential took the relaxation's first steps, and DFT finished it. No distortion of lower symmetry was looked for, except any that an order of spins or orbitals brings, so the crystal may be unstable against one.", "The values with spin–orbit coupling rest on a further run, with no atom moved. All the others leave it out.", "The hull is built from a list of measured and predicted phases of these elements, in the same method. Most of those were relaxed by a learned potential and then loosely by DFT, which in a few left the potential's cell as it was.", "A label such as Ba1 counts that element's sites, in the structure's order.", "The formation energy is relative to bcc Ba, rhombohedral Sb and orthorhombic S₈.", "Our list of phases has no other structure of this formula, so none was compared.", "The gap in r²SCAN+rVV10 is typically 20 to 30% too narrow, by our tests."], "values": {"formation_energy_eV_per_atom": -1.087, "energy_above_hull_meV_per_atom": 30, "cohesive_energy_eV_per_atom": 3.95, "band_gap_eV": 1.9, "gap_is_direct": false, "least_direct_gap_eV": 1.96, "density_g_per_cm3": 4.43, "volume_Å3_per_atom": 27.58, "magnetic_order": "none", "formation_energy_with_spin_orbit_eV_per_atom": -1.081, "band_gap_with_spin_orbit_eV": 1.85, "least_direct_gap_with_spin_orbit_eV": 1.9, "dimensions_of_bonding": 3, "is_polar": false, "nearest_neighbours_Å": {"Sb–S": 2.41, "Ba–S": 3.06}, "neighbours": {"Ba1": "8 S at 3.14 to 3.41 Å", "Ba2": "7 S at 3.06 to 3.28 Å", "Ba3": "7 S at 3.12 to 3.41 Å", "Sb1": "5 S (4 at 2.46 to 2.77 and 1 at 3.22 Å) [1 more S at 3.55 Å]", "Sb2": "5 S (3 at 2.45 to 2.61 and 2 at 3.16 to 3.20 Å) [SbS₃ trigonal pyramid; 1 more S at 3.56 Å]", "Sb3": "4 S (3 at 2.41 to 2.56 and 1 at 3.17 Å) [SbS₃ trigonal pyramid; 1 more S at 3.56 Å]", "Sb4": "5 S (3 at 2.42 to 2.53 and 2 at 3.01 to 3.22 Å) [2 more S at 3.81 to 3.83 Å]", "S1 and S5": "2 Sb at 2.52 to 2.61 Å (95 to 106° apart) and 2 Ba at 3.12 to 3.28 Å", "S2": "4 Sb (1 at 2.46 and 3 at 2.77 to 3.16 Å) and 1 Ba at 3.18 Å", "S3": "2 Sb at 2.42 and 2.76 Å (98° apart) and 2 Ba at 3.06 and 3.20 Å", "S4 and S7": "2 Sb (1 at 2.45 to 2.50 and 1 at 3.20 to 3.22 Å) and 3 Ba at 3.10 to 3.41 Å", "S6": "3 Sb (1 at 2.48, 1 at 3.17 and 1 at 3.22 Å) and 2 Ba at 3.17 and 3.35 Å", "S8": "1 Sb at 2.41 Å and 3 Ba (1 at 3.21, 1 at 3.36 and 1 at 3.41 Å)", "S9": "2 Sb at 2.50 and 2.53 Å (107° apart) and 1 Ba at 3.17 Å"}, "shortest_distances_of_other_pairs_Å": {"Sb–Sb": 3.67, "Ba–Sb": 3.94}, "lowest_mixture_of_other_formulas": [{"formula": "BaSb2S4", "space_group": "P2_1/c", "share_of_atoms": 0.793, "formation_energy_eV_per_atom": -1.015, "structure_is_from": "the Materials Project"}, {"formula": "Ba8Sb6S17", "space_group": "P2/c", "share_of_atoms": 0.207, "formation_energy_eV_per_atom": -1.506, "structure_is_from": "the Materials Project"}], "energy_above_that_mixture_meV_per_atom": 30}, "structure": {"cell": {"a": 14.022, "b": 12.102, "c": 20.166, "beta": 104.75}, "sites": [["Ba", "4e", 0, 0.2088, 0.25], ["Ba", "8f", 0.2241, 0.3669, 0.8093], ["Ba", "8f", 0.2238, 0.0778, 0.935], ["Sb", "8f", 0.0104, 0.4689, 0.9058], ["Sb", "8f", 0.019, 0.1906, 0.0364], ["Sb", "8f", 0.0503, 0.1266, 0.672], ["Sb", "8f", 0.2253, 0.3184, 0.4162], ["S", "4e", 0, 0.73, 0.25], ["S", "8f", 0.0985, 0.4145, 0.5019], ["S", "8f", 0.1133, 0.421, 0.3258], ["S", "8f", 0.1131, 0.3051, 0.1307], ["S", "8f", 0.1177, 0.1491, 0.4003], ["S", "8f", 0.1227, 0.0224, 0.0648], ["S", "8f", 0.1302, 0.3132, 0.9366], ["S", "8f", 0.1446, 0.0162, 0.7649], ["S", "8f", 0.1745, 0.2679, 0.6586]], "relaxed_in": "r²SCAN+rVV10", "before_relaxation": {"source": "a calculated one from the Open Quantum Materials Database", "space_group": "C2/c", "cell": {"a": 14.202, "b": 12.145, "c": 20.571, "beta": 103.91}, "sites": [["Ba", "4e", 0, 0.2096, 0.25], ["Ba", "8f", 0.2249, 0.3667, 0.8108], ["Ba", "8f", 0.2258, 0.0767, 0.9378], ["Sb", "8f", 0.0108, 0.4697, 0.9076], ["Sb", "8f", 0.0207, 0.1913, 0.0377], ["Sb", "8f", 0.0516, 0.1254, 0.6736], ["Sb", "8f", 0.2249, 0.3173, 0.4147], ["S", "4e", 0, 0.7299, 0.25], ["S", "8f", 0.0984, 0.4126, 0.5016], ["S", "8f", 0.1127, 0.4217, 0.3271], ["S", "8f", 0.1139, 0.3065, 0.1302], ["S", "8f", 0.1168, 0.1488, 0.3992], ["S", "8f", 0.123, 0.0211, 0.0654], ["S", "8f", 0.1287, 0.311, 0.9373], ["S", "8f", 0.1435, 0.0135, 0.7651], ["S", "8f", 0.1752, 0.2687, 0.6606]]}}, "notes_on_the_results": {"notes": ["Through its 8 S, Ba1 shares edges with 4 Ba and 6 Sb, and corners with 4 Ba and 2 Sb. Through its 7 S, Ba2 shares edges with 3 Ba and 5 Sb, and corners with 3 Ba and 4 Sb. Through its 7 S, Ba3 shares edges with 4 Ba and 5 Sb, and corners with 2 Ba and 6 Sb. Through its 4 to 5 S, each Sb shares edges with 2 to 4 Ba and 1 to 4 Sb, and corners with 2 to 4 Ba and 1 to 2 Sb (Sb–S–Sb 95 to 171°).", "No moments survive from a start with parallel spins.", "The band gap is indirect, from a point near k = (0, 0.74, 0) to the zone-boundary point k = (0.5, 0.5, 0). At their nearest, the two edges' k-points lie 0.26 Å⁻¹ apart. The least direct gap lies at a point near k = (0.88, 0.11, −0.26). Here k is in the reciprocal axes of the conventional cell."], "on_the_method": {"known_error": "On compounds with a large volume per atom in our tests, it missed measured formation enthalpies by 0.06 eV per atom and volumes by 1.7% on average. Its competing phases and elements may have used any of our builds. Put on one zero, their energies agreed within 0.13 meV per atom in nine of ten, but about one magnetic run in fifty ended in another state."}}, "run_times": {"relaxation_and_ground_state": ["The learned potential PET-MAD, first guess at the structure, which DFT may not use (60 atoms): 14 s on 4 vCPUs (AMD EPYC).", "r²SCAN+rVV10 single point, 3 runs (60 atoms): from 17 s (24 k-points) to 70 s (9 k-points, spin-polarised) on 16 vCPUs, summing to 1.8 min.", "r²SCAN+rVV10 relaxation (60 atoms, 9 k-points, 7 steps): 27 s on 16 vCPUs (AMD EPYC).", "r²SCAN+rVV10 single point with band energies, 5 runs (60 atoms, 9 k-points): from 65 s to 2.2 min (both of those: bands at 27 k-points) on 16 vCPUs (Intel Xeon), summing to 7.9 min.", "r²SCAN+rVV10+SOC single point with band energies (60 atoms, 9 k-points, bands at 13 k-points): 3.0 min on 16 vCPUs (Intel Xeon).", "Together these used 3.5 vCPU-hours."]}}